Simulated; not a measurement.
{"formula": "Y3ScSe4", "space_group": "Cmmm", "property": "plasma frequency and Fermi velocity", "method": {"name": "r²SCAN", "program": "The DFT code and BoltzTraP2 26.3.1", "known_error": "In our tests on 28 metals, its plasma frequencies missed the measured ones by 13% in the median and were mostly too high, most of all in the magnets Fe and FeSn, at 1.7 and 2.6 times the measured."}, "notes": ["BoltzTraP2 interpolated the bands from 9826 irreducible k-points. The sums over the Fermi surface are at 300 K, without spin–orbit coupling. The plasma frequency is Drude's, unscreened. All electrons are taken to have one mean free path λ, which isn't calculated. Correlations that make electrons heavier are left out."], "structure": {"cell": {"a": 8.051, "b": 11.382, "c": 4.024}, "sites": [["Y", "2a", 0, 0, 0], ["Y", "4f", 0.25, 0.25, 0.5], ["Sc", "2b", 0.5, 0, 0], ["Se", "4h", 0.26, 0, 0.5], ["Se", "4i", 0, 0.2551, 0]], "relaxed_in": "r²SCAN", "starting_structure": "a calculated one from the Alexandria database"}, "values": {"plasma_frequency_eV": 5.77, "rms_fermi_velocity_1e5_m_per_s": 7.41, "resistivity_times_mean_free_path_1e-16_ohm_m2": 11.5, "lowest_plasma_frequency_eV": 5.75, "highest_plasma_frequency_eV": 5.8, "resistivity_times_mean_free_path_along_best_axis_1e-16_ohm_m2": 11.4, "resistivity_times_mean_free_path_along_worst_axis_1e-16_ohm_m2": 11.6}, "ground_state": {"method": "r²SCAN", "program": "dft", "energy_above_hull_meV_per_atom": 20, "magnetic_order": "none"}, "notes_on_the_results": {"notes": ["The plasma frequency is 5.80 eV along b, 5.75 along c and 5.75 along a, with a root mean square of 5.77. On their own k-mesh, these sums have 0.53 states per eV and atom at the Fermi level.", "The resistivity times λ is 11.4 × 10⁻¹⁶ Ω m² along b, 11.5 along c and 11.6 along a, with a harmonic mean of 11.5."]}, "run_times": {"this_property": ["r²SCAN single point with band energies (8 atoms, 250 k-points, bands at 74 k-points): 15 s on 4 vCPUs (AMD EPYC).", "r²SCAN single point with band energies, 15 runs (8 atoms, 250 k-points): from 10 s (bands at 185 k-points) to 37 s (bands at 1,965 k-points) on 16 vCPUs (AMD EPYC), summing to 5.7 min.", "BoltzTraP2, band interpolation and Boltzmann transport, 4 runs (8 atoms, 6 bands): from 6 s (74 irreducible k-points) to 11 s (1,233 irreducible k-points) on 4 vCPUs (Intel Xeon), summing to 30 s.", "BoltzTraP2, band interpolation and Boltzmann transport, 2 runs (8 atoms, 6 bands): 43 s (3,372 irreducible k-points) and 5.5 min (9,826 irreducible k-points) on 32 vCPUs.", "Together these used 4.9 vCPU-hours."]}}